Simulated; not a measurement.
{"formula": "Zr4Sn", "space_group": "Imma", "property": "plasma frequency and Fermi velocity", "method": {"name": "r²SCAN", "program": "The DFT code and BoltzTraP2 26.3.1", "known_error": "In our tests on 28 metals, its plasma frequencies missed the measured ones by 13% in the median and were mostly too high, most of all in the magnets Fe and FeSn, at 1.7 and 2.6 times the measured."}, "notes": ["BoltzTraP2 interpolated the bands from 2800 irreducible k-points. The sums over the Fermi surface are at 300 K, without spin–orbit coupling. The plasma frequency is Drude's, unscreened. All electrons are taken to have one mean free path λ, which isn't calculated. Correlations that make electrons heavier are left out."], "values": {"plasma_frequency_eV": 2.03, "rms_fermi_velocity_1e5_m_per_s": 2.09, "resistivity_times_mean_free_path_1e-16_ohm_m2": 27.1, "lowest_plasma_frequency_eV": 1.54, "highest_plasma_frequency_eV": 2.29, "resistivity_times_mean_free_path_along_best_axis_1e-16_ohm_m2": 21.2, "resistivity_times_mean_free_path_along_worst_axis_1e-16_ohm_m2": 43.9}, "structure": {"cell": {"a": 4.937, "b": 6.092, "c": 14.836}, "sites": [["Zr", "4a", 0, 0, 0], ["Zr", "4e", 0, 0.25, 0.4015], ["Zr", "8h", 0, 0.005, 0.1979], ["Sn", "4e", 0, 0.25, 0.6105]], "relaxed_in": "r²SCAN", "starting_structure": "a calculated one from the Alexandria database"}, "ground_state": {"method": "r²SCAN", "program": "dft", "energy_above_hull_meV_per_atom": 105, "magnetic_order": "none"}, "notes_on_the_results": {"notes": ["The plasma frequency is 2.29 eV along a, 2.19 along b and 1.54 along c, with a root mean square of 2.03. On their own k-mesh, these sums have 0.81 states per eV and atom at the Fermi level.", "The resistivity times λ is 21.2 × 10⁻¹⁶ Ω m² along a, 24.4 along b and 43.9 along c, with a harmonic mean of 27.1."]}, "run_times": {"this_property": ["r²SCAN single point with band energies, 10 runs (10 atoms, 200 k-points): from 5 s (bands at 65 k-points) to 38 s (bands at 1,400 k-points) on 16 vCPUs, summing to 3.3 min.", "BoltzTraP2, band interpolation and Boltzmann transport, 5 runs (10 atoms): from 3 s (8 bands, 65 irreducible k-points) to 48 s (9 bands, 2,800 irreducible k-points) on 4 vCPUs (AMD EPYC), summing to 64 s.", "Together these used 57 vCPU-minutes."]}}